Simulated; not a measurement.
{"formula": "Fe3Cl8", "space_group": "C2/m", "property": "altermagnetism and spin splitting", "method": {"name": "r²SCAN+U+rVV10 (U = 2.5 eV on Fe)", "program": "dft", "known_error": "Its classing of a given order agreed with a second analysis for all 137 antiferromagnets in our tests, so it is as sure as the calculated order and structure."}, "notes": ["In the calculated order, spins are parallel out to 3.20 Å, and opposed in all of the Fe1–Fe2 pairs at 4.21 Å and in none of the Fe2–Fe2 pairs at 4.47 Å. An element's sites are numbered as they come in the structure. The real crystal's pattern can be another.", "The remaining notes are on the crystal's structure and ground state.", "In our tests on five chlorides and bromides, the gap in r²SCAN with a U was up to 1.5 eV too narrow.", "r²SCAN+U+rVV10 can choose the wrong magnetic order, or give one to a crystal that really has none."], "structure": {"cell": {"a": 12.605, "b": 7.394, "c": 5.955, "beta": 86.91}, "sites": [["Fe", "2a", 0, 0, 0], ["Fe", "4i", 0.1728, 0, 0.3756], ["Cl", "4i", 0.1648, 0, 0.7522], ["Cl", "4i", 0.3378, 0, 0.2669], ["Cl", "8j", 0.0824, 0.2319, 0.2367]], "relaxed_in": "r²SCAN+U+rVV10 (U = 2.5 eV on Fe)", "starting_structure": "a calculated one from the Open Quantum Materials Database"}, "values": {"is_altermagnet": false, "largest_spin_moment_within_a_sphere_μB": 3.84}, "ground_state": {"method": "r²SCAN+U+rVV10", "program": "dft", "energy_above_hull_meV_per_atom": 53, "magnetic_order": "antiferromagnetic"}, "notes_on_the_results": {"notes": ["It isn't an altermagnet, since a translation takes one spin's atoms to the other's, which makes the two spins' bands the same at every k-point. None of the orders that were searched is one."]}}